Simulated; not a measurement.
{"formula": "CaLa2Ir9", "space_group": "R-3m", "property": "electric field gradients and quadrupole couplings", "method": {"name": "r²SCAN", "program": "dft", "known_error": "These runs use's own PAW data, which differ from the ground state's."}, "notes": ["The gradients are for atoms at rest. Vzz is the tensor's principal value of largest size. A coupling is the size of eQVzz/h, for the isotope's tabulated quadrupole moment Q (Stone, IAEA, INDC(NDS)-0833, 2021). A site's number counts its element's sites in the structure's order.", "Spin–orbit coupling is left out, which can move the gradients at and beside Ir. In our tests it moved some heavy elements' by next to nothing, and Bi's in Bi₂Se₃ by over half."], "caution": "Some of these results are doubtful; see the notes after them.", "structure": {"cell": {"a": 5.355, "c": 26.535}, "sites": [["Ca", "3a", 0, 0, 0], ["La", "6c", 0, 0, 0.1381], ["Ir", "3b", 0, 0, 0.5], ["Ir", "6c", 0, 0, 0.3311], ["Ir", "18h", 0.1639, 0.8361, 0.4127]], "relaxed_in": "r²SCAN", "starting_structure": "a calculated one from the Alexandria database"}, "values": {"sites": {"Ca": {"Vzz_1e21_V_per_m2": 3.38, "asymmetry": 0.0, "isotope": "43Ca", "quadrupole_coupling_size_MHz": 3.34, "highest_NQR_line_MHz": 0.715}, "La": {"Vzz_1e21_V_per_m2": 1.27, "asymmetry": 0.0, "isotope": "139La", "quadrupole_coupling_size_MHz": 6.34, "highest_NQR_line_MHz": 1.36}, "Ir1": {"Vzz_1e21_V_per_m2": -21.0, "asymmetry": 0.0, "Vzz_axis": "along c", "isotope": "191Ir", "quadrupole_coupling_size_MHz": 414, "highest_NQR_line_MHz": 207}, "Ir2": {"Vzz_1e21_V_per_m2": -17.5, "asymmetry": 0.0, "Vzz_axis": "along c", "isotope": "191Ir", "quadrupole_coupling_size_MHz": 345, "highest_NQR_line_MHz": 172}, "Ir3": {"Vzz_1e21_V_per_m2": -17.7, "asymmetry": 0.27, "Vzz_axis": "at 35° to its shortest bond (to Ir)", "isotope": "191Ir", "quadrupole_coupling_size_MHz": 350, "highest_NQR_line_MHz": 177}}}, "ground_state": {"method": "r²SCAN", "program": "dft", "energy_above_hull_meV_per_atom": 45, "magnetic_order": "none"}, "notes_on_the_results": {"notes": ["By Löwdin's projections in the DFT code, Ir1's d orbitals hold 7.97 electrons, and dxy + dx²−y² − (dxz + dyz)/2 − dz² is +0.28, with z along the axis of Vzz; Ir2's d orbitals hold 7.95 electrons, and dxy + dx²−y² − (dxz + dyz)/2 − dz² is +0.36, with z along the axis of Vzz; Ir3's d orbitals hold 7.91 electrons, and dxy + dx²−y² − (dxz + dyz)/2 − dz² is +0.25, with z along the axis of Vzz. These counts move charge from anions to cations, so they compare only between sites with like neighbours, and to about 0.03 electron. A positive imbalance makes Vzz more positive, but uneven p orbitals, which aren't counted, often outweigh it.", "The gradient at Ir1, Ir2 and Ir3 is less sure than the known error says.", "At Ca and La, a coarser mesh of k-points may change the gradient by up to a quarter, or by 0.04 × 10²¹ V/m² where it is small."]}, "run_times": {"this_property": ["r²SCAN single point with electric field gradients (12 atoms, 864 k-points): 61 s on 4 vCPUs (Intel Xeon).", "r²SCAN single point with electric field gradients on a coarser k-mesh as a check (12 atoms, 500 k-points): 39 s on 4 vCPUs (Intel Xeon).", "r²SCAN single point (12 atoms, 500 k-points): 35 s on 4 vCPUs (AMD EPYC).", "Together these used 9.0 vCPU-minutes."]}}